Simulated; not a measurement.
{"formula": "KSb2", "space_group": "C2/m", "property": "electric field gradients and quadrupole couplings", "method": {"name": "r²SCAN+rVV10", "program": "dft", "known_error": "In our tests on 74 crystals, 83 quadrupole couplings of various elements lay typically 10% from the measured ones, and within 25% four times in five, though small ones can be far off."}, "notes": ["The gradients are for atoms at rest. Vzz is the tensor's principal value of largest size. A coupling is the size of eQVzz/h, for the isotope's tabulated quadrupole moment Q (Stone, IAEA, INDC(NDS)-0833, 2021). A site's number counts its element's sites in the structure's order.", "Spin–orbit coupling is left out, which can move the gradients at and beside Sb. In our tests it moved some heavy elements' by next to nothing, and Bi's in Bi₂Se₃ by over half."], "caution": "The crystal's structure or ground state is in some doubt; see the notes after the results.", "structure": {"cell": {"a": 14.058, "b": 4.257, "c": 7.056, "beta": 95}, "sites": [["K", "4i", 0.1325, 0, 0.1277], ["Sb", "4i", 0.1864, 0, 0.6307], ["Sb", "4i", 0.4471, 0, 0.3163]], "relaxed_in": "r²SCAN+rVV10", "starting_structure": "a calculated one from the Materials Project"}, "values": {"sites": {"K": {"Vzz_1e21_V_per_m2": -1.51, "asymmetry": 0.2, "isotope": "39K", "quadrupole_coupling_size_MHz": 2.21, "highest_NQR_line_MHz": 1.11}, "Sb1": {"Vzz_1e21_V_per_m2": -50.6, "asymmetry": 0.17, "Vzz_axis": "at 87° to its shortest bond (to Sb)", "isotope": "121Sb", "quadrupole_coupling_size_MHz": 665, "highest_NQR_line_MHz": 198}, "Sb2": {"Vzz_1e21_V_per_m2": -16.0, "asymmetry": 0.56, "Vzz_axis": "at 73° to its shortest bond (to Sb)", "isotope": "121Sb", "quadrupole_coupling_size_MHz": 210, "highest_NQR_line_MHz": 59.6}}}, "ground_state": {"method": "r²SCAN+rVV10", "program": "dft", "energy_above_hull_meV_per_atom": 0, "magnetic_order": "none"}, "notes_on_the_results": {"notes": ["By Löwdin's projections, Sb1's p orbital along the axis of Vzz holds 1.65 electrons, and the two across it 0.97 each on average; Sb2's p orbital along the axis of Vzz holds 1.32 electrons, and the two across it 1.07 each on average. These counts move charge from anions to cations, so they compare only between sites with like neighbours, and to about 0.03 electron. In our tests such counts followed large changes of a gradient, but not always those of about 10%.", "The remaining notes are on the crystal's structure and ground state.", "Only estimates put some other structures of this formula higher, so one may still be lower. They rest partly on a stored DFT result in the DFT code's r²SCAN, shifted by a fit to the scale of the DFT code's r²SCAN+rVV10, and partly on a structure that a learned potential relaxed, and DFT didn't.", "In r²SCAN+rVV10, a gap as narrow as this crystal's is often half the real one, or less."]}, "run_times": {"this_property": ["r²SCAN+rVV10 single point with electric field gradients (6 atoms, 200 k-points): 15 s on 4 vCPUs (AMD EPYC).", "r²SCAN+rVV10 single point (6 atoms, 200 k-points): 20 s on 4 vCPUs (AMD EPYC).", "Together these used 2.3 vCPU-minutes."]}}